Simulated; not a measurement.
{"formula": "LaSi10", "space_group": "P6_3/mmc", "property": "optical response and colour of a metal", "method": {"name": "r²SCAN", "program": "dft", "known_error": "In our tests on 21 metals, its reflectance near 633 nm missed the measured one by 4 percentage points in the median, but by 19 to 28 in copper, TiN and AuAl₂, and in an earlier test by 38 in VN."}, "notes": ["The spectrum is that of independent particles, without local fields or spin–orbit coupling. The free electrons' damping isn't calculated, but taken as 0.1 eV. The transitions between bands are smeared by 0.1 eV, and their lifetimes, which would smooth peaks and dips, are left out.", "A reflectance is a flat surface's at normal incidence, and the colour is that of its mirror reflection in daylight. They and ε are means over polarisations. The film is free-standing and has that mean ε, and the sunlight is AM1.5G. The sphere is far smaller than the wavelength, and a value for a range is a mean over photon energy. The dip is the lowest clear local minimum from 390 to 750 nm, and its place is only rough.", "r²SCAN misplaces the f levels of La, so the transitions from or to them are unreliable.", "The lowest plasmon is taken as the first energy at which ε₁ rises through zero with an ε₂ under 2, or under 5 if that zero is sharp. The strongest peak of energy loss can lie far higher. Over 8 eV ε₁ often grazes zero, so the plasmon can be many eV wide, and another zero could have counted. Its energy hasn't been tested against measurement."], "structure": {"cell": {"a": 9.606, "c": 4.737}, "sites": [["La", "2c", "1/3", "2/3", 0.25], ["Si", "2b", 0, 0, 0.25], ["Si", "6h", 0.1427, 0.2854, 0.25], ["Si", "6h", 0.5234, 0.0468, 0.25], ["Si", "6h", 0.8159, 0.6318, 0.25]], "relaxed_in": "r²SCAN", "starting_structure": "a calculated one from the Open Quantum Materials Database"}, "values": {"unscreened_plasma_energy_of_free_electrons_eV": 5.06, "least_unscreened_plasma_energy_over_polarisations_eV": 3.94, "polarisation_of_plasmon_and_onset": "along c", "lowest_plasmon_eV": 16.3, "interband_onset_eV": null, "reflectance_percent": {"450 nm": 65, "550 nm": 68, "633 nm": 67, "650 nm": 67}, "permittivity_at_633_nm": {"ε1": -5.9, "ε2": 42}, "dip_in_reflectance": {"wavelength_nm": 420, "reflectance_percent": 64}, "interband_ε2": {"0.5 eV": 94, "0.75 eV": 67, "1 eV": 41, "1.25 eV": 44, "1.5 eV": 44, "2 eV": 41, "3 eV": 27, "5 eV": 8.9}, "plasmonic_quality_−ε1/ε2_at_633_nm": 0.14, "colour_CIELAB": {"L*": 86, "a*": -1, "b*": 2, "C*": 2}, "sunlight_absorbed_by_an_opaque_piece_percent": 31, "daylight_through_a_10_nm_film_percent": 10, "width_of_hyperbolic_range_eV": 0.0, "absorption_of_a_small_sphere_in_water_um2_per_um3": {"400 to 700 nm": 8.1, "700 to 1350 nm": 3.0}, "mean_interband_ε2_from_800_to_2500_nm": 53}, "ground_state": {"method": "r²SCAN", "program": "dft", "energy_above_hull_meV_per_atom": 281, "magnetic_order": "none"}, "notes_on_the_results": {"notes": ["The free electrons' plasma energy is 5.06 eV (3.9 across c and 6.8 along c). The plasmon is given for light polarised along c, where the crystal conducts best. With the transitions between bands, the lowest plasmon lies at 16.30 eV, where that polarisation's ε₁ rises through zero and ε₂, with the free electrons' part, is 0.13.", "For light polarised along c, the ε₂ of the transitions between bands is already over 1 at 0.3 eV, the lowest energy that is looked at, so no onset is given. A clear window, in which it stays under 1 just above the plasmon, is looked for only where the plasmon lies under 5 eV.", "At 633 nm, depending on the polarisation, it reflects 66% across c and 71% along c, a contrast of 5 points.", "The absorption of a small sphere of it in water has no strong, clear peak between 0.5 and 5 eV, but rises to 41 μm² per μm³ by 5 eV. The sphere's plasmon needs ε₁ near −3.5 and a small ε₂.", "From 0.99 eV to 1.80 eV, ε₁ is negative for one polarisation and positive for another. But to count as hyperbolic it has to be larger in size than ε₂ in both, and no such range is 0.05 eV wide. Within that stretch it comes nearest at 1.20 eV, where ε is 15 + 49i across c and −22 + 33i along c."]}, "run_times": {"this_property": ["r²SCAN single point with independent-particle optics (22 atoms, 225 k-points, 136 empty bands): 45 min on 4 vCPUs (AMD EPYC)."]}}